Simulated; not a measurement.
{"formula": "Sr2InNbO6", "space_group": "P2_1/c", "property": "the electronic and static permittivities, Born charges and optical vibrations at Γ", "method": {"name": "the dielectric response, starting from the crystal as relaxed in HSEsol", "program": "our DFT code", "run_in": "HSEsol", "by_quantity": ["birefringence: HSEsol, of the electrons alone, at long wavelengths; in size", "refractive index: HSEsol, of the electrons alone, at long wavelengths"], "in_general": "Perturbation theory gives the electronic permittivity and, except in most magnets, the Born charges. Where it can't take the ground state's functional, another stands in. Harmonic vibrations give the ions' part. Against measurements, r²SCAN's electronic permittivity was typically 5% off (HSE06's 2%), at worst 31% high or 66% low, and the top frequency 3%. Across 120 crystals, r²SCAN's static permittivity was typically 4% off below 20, and 21% above. Our DFT code gives the electrons' response and force constants. A repeat uses VASP. Our own scripts take slopes where runs give only forces or Berry phases, impose symmetry and sum rules, find the modes, and apply Gonze and Lee's formulas.", "caveats": ["Our DFT code calculated the response to a field and the vibrations at Γ by perturbation theory in HSEsol, for the relaxed crystal. The force constants come from a coarser k-mesh than usual, and are corrected by the change that r²SCAN shows between the two. The field's k-mesh was a little too coarse. So the response is corrected by two thirds of the change that r²SCAN shows from that mesh to a converged one, since HSE06's electronic permittivity changed by about that share in our tests.", "Those differ slightly, which adds to the error of any difference between the runs, and can by itself fail a check."]}, "values": {"electronic_permittivity": 4.12, "static_permittivity": 24.1, "refractive_index": 2.031, "birefringence": 0.008, "lowest_optical_vibration_at_Γ_in_cm⁻¹": 94, "highest_vibration_at_Γ_without_the_longitudinal_shift_in_cm⁻¹": 826, "highest_vibration_at_Γ_with_the_longitudinal_shift_in_cm⁻¹": 826}, "structure": {"cell": {"a": 5.672, "b": 5.714, "c": 9.84, "beta": 125.27}, "sites": [["Sr", "4e", 0.2429, 0.0316, 0.7495], ["In", "2a", 0, 0, 0], ["Nb", "2d", 0.5, 0, 0.5], ["O", "4e", 0.1903, 0.2053, 0.4643], ["O", "4e", 0.2579, 0.7256, 0.4617], ["O", "4e", 0.331, 0.0172, 0.2606]], "relaxed_in": "HSEsol", "starting_structure": "a measured one from the Crystallography Open Database"}, "notes_on_the_results": {"notes": ["Our DFT code calculated the response to a field and the vibrations at Γ by perturbation theory in HSEsol, for the relaxed crystal. The force constants come from a coarser k-mesh than usual, and are corrected by the change that r²SCAN shows between the two. The field's k-mesh was a little too coarse. So the response is corrected by two thirds of the change that r²SCAN shows from that mesh to a converged one, since HSE06's electronic permittivity changed by about that share in our tests. Uncorrected, its mean is 4.08.", "Electronic permittivity ε∞, with the ions held: 4.12 along b, and from 4.11 to 4.14 in the plane of a and c, with a mean of 4.12. Well below the gap and above the vibrations, the mean gives a refractive index of 2.031, and the birefringence is 0.008.", "Born charges in e, as means over directions: Sr +2.51, In +4.02, Nb +6.69, O1 −2.62 (principal values −4.16, −1.87 and −1.82), O2 −2.63 (principal values −4.21, −1.85 and −1.82), O3 −2.62 (principal values −4.18, −1.93 and −1.75).", "Static permittivity, with the ions free and the cell held: 25.1 along b, and from 22.0 to 25.3 in the plane of a and c, with a mean of 24.1. Of the 20.0 that the ions add to the mean, 2.53 comes from the vibration at 213 cm⁻¹ (kinetic energy 54% O and 42% In), 1.95 from that at 200 cm⁻¹ (51% O, 31% In and 14% Nb) and 1.86 from that at 138 cm⁻¹ (53% Sr, 20% In and 17% O). The lowest vibration that adds 0.1 or more is at 100 cm⁻¹ (84% Sr), and adds 0.31. The polar vibrations' mean frequency, weighted by what each adds and taken over inverse squares, is 185 cm⁻¹.", "Optical vibrations at Γ, without the longitudinal shift, run from 94 to 826 cm⁻¹, and number 57. The lowest one's kinetic energy is 64% Sr, 13% O, 12% Nb and 11% In, and the highest one's 100% O. With the field that a long polar wave brings, the polar vibrations reach 757 cm⁻¹ at most, so the highest frequency is still the 826 of one that isn't polar."]}, "run_times": {"this_calculation": ["Our DFT code, HSEsol DFPT Γ-point phonons with their ground state (20 atoms, 18 k-points): 19 min on 16 vCPUs (AMD EPYC).", "Our DFT code, r²SCAN DFPT Γ-point phonons with their ground state, 2 runs (20 atoms): 20 s (18 k-points) and 53 s (36 k-points) on 16 vCPUs (AMD EPYC).", "Our DFT code, HSEsol single point (20 atoms, 12 k-points): 29 s on 16 vCPUs (Intel Xeon).", "Our DFT code, HSEsol DFPT permittivity and Born charges with their ground state (20 atoms, 12 k-points): 5.7 min on 16 vCPUs (AMD EPYC).", "Our DFT code, r²SCAN DFPT permittivity and Born charges with their ground state (20 atoms, 12 k-points): 31 s on 16 vCPUs (AMD EPYC).", "Our DFT code, r²SCAN DFPT permittivity and Born charges with their ground state (20 atoms, 36 k-points, further k-points of its own for the field's response): 12 s on 16 vCPUs (AMD EPYC).", "Together these used 7.3 vCPU-hours."]}}